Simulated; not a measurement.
{"formula": "Zr3MnB7", "space_group": "Cmcm", "property": "magnetic ground state among collinear orders", "method": {"name": "r²SCAN", "program": "dft", "known_error": "On metals of V to Ni other than oxides and halides in our tests, it told rightly whether a magnet has a net moment or is an antiferromagnet in 82 of 96, made strong magnets' net moments 14% too large on average, and gave moments to 13 of 22 that have no magnetic order. Its competing phases and elements may have used any of our builds. Put on one zero, their energies agreed within 0.13 meV per atom in nine of ten, but about one magnetic run in fifty ended in another state."}, "notes": ["The moments are spins alone, and a site's is that within a sphere whose radius is about 0.4 of its atom's shortest bond.", "The polarisation is averaged over about 0.1 eV.", "Moments that are too large can reverse the polarisation's sign, as they do in iron.", "In our tests r²SCAN made most magnetic metals' net moments too large, a few by over half. A weak moment can be several times too large, and even a large one may not be real."], "caution": "Some of these results are doubtful; see the notes after them.", "values": {"magnetic_order": "ferromagnetic", "kind_of_order_is_decided_in_this_method": false, "net_moment_μB_per_formula_unit": 1.74, "magnetisation_T": 0.18, "site_moments_μB": {"Mn": 1.81}, "spin_polarisation_at_fermi_level_percent": 23, "list_of_orders": [{"order": "spins opposed in none of the Mn–Mn pairs at 3.27 Å, none at 4.76 Å and all at 7.65 Å", "energy_meV_per_magnetic_atom": -0.9}, {"order": "parallel spins", "energy_meV_per_magnetic_atom": 0}, {"order": "spins opposed in none of the Mn–Mn pairs at 3.27 Å, half at 4.76 Å and all at 7.65 Å", "energy_meV_per_magnetic_atom": 32}, {"order": "spins opposed in none of the Mn–Mn pairs at 3.27 Å, half at 4.76 Å and none at 7.65 Å", "energy_meV_per_magnetic_atom": 39}, {"order": "spins opposed in all of the Mn–Mn pairs at 3.27 Å, all at 4.76 Å and half at 7.65 Å (1.2 μB on Mn)", "energy_meV_per_magnetic_atom": 88}]}, "structure": {"cell": {"a": 3.272, "b": 14.951, "c": 9.043}, "sites": [["Zr", "4c", 0, 0.2464, 0.25], ["Zr", "8f", 0, 0.1065, 0.5554], ["Mn", "4c", 0, 0.0495, 0.25], ["B", "4c", 0, 0.4454, 0.25], ["B", "8f", 0, 0.2734, 0.5323], ["B", "8f", 0, 0.3678, 0.6515], ["B", "8f", 0, 0.4828, 0.5932]], "relaxed_in": "r²SCAN", "starting_structure": "a calculated one from the Alexandria database"}, "ground_state": {"method": "r²SCAN", "program": "dft", "energy_above_hull_meV_per_atom": 73}, "notes_on_the_results": {"notes": ["By their coarse meshes of k-points, the list's energies can be several meV off.", "The magnetic order is undecided, since the lowest states are too close to rank with confidence. One of them has opposed spins and no net moment, and the values are for another.", "This is the lowest state found from 18 collinear starts. The list's distances and energies, per Mn, are from rougher runs with fewer k-points, on the structure relaxed from parallel spins. With the two compared states relaxed and with the full k-points, the best other state lies 2.8 meV per Mn higher. The list leaves out further states, from +82 up."]}}